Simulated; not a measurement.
{"formula": "SrNi2Ge2", "space_group": "I4/mmm", "property": "Bader charges", "method": {"name": "r²SCAN, with Bader's analysis of the density", "program": "our DFT code", "known_error": "In our tests on over 100 crystals, our DFT code's and VASP's mean charges of an element differed by 0.01 e in the median, and by about 0.3 e at most, in perchlorates, where our DFT code's match a calculation with all the electrons."}, "notes": ["A Bader charge is not an oxidation state: in a salt it's usually smaller, and in an alloy it also counts how the atoms share the space.", "Our own script averages the atoms' charges, and gives any maximum of the density on a bond between two like atoms of a non-metal or metalloid to those atoms.", "Electrons between the atoms, as in an electride, count as an atom's unless the density has a maximum there."], "structure": {"cell": {"a": 4.15, "c": 10.358}, "sites": [["Sr", "2a", 0, 0, 0], ["Ni", "4d", 0, 0.5, 0.25], ["Ge", "4e", 0, 0, 0.357]], "relaxed_in": "r²SCAN", "starting_structure": "a calculated one from the Materials Project"}, "values": {"mean_charges_e": {"Sr": 1.39, "Ni": -0.29, "Ge": -0.41}, "mean_basin_volumes_Å3": {"Sr": 17.8, "Ni": 15.0, "Ge": 20.7}}, "ground_state": {"method": "r²SCAN", "program": "our DFT code", "energy_above_hull_meV_per_atom": 0, "magnetic_order": "none"}, "run_times": {"this_property": ["Our DFT code, r²SCAN single point with Bader charges (5 atoms, 972 k-points): 10 s on 4 vCPUs (AMD EPYC)."]}}